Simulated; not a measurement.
{"title": "Al in place of Si, by its depth in Si(001)-2×1", "sort": "surface segregation", "process": "epitaxy on Si from the vapour, or its doping, pretreatment or contamination", "equation": "Al (deep) + Si (shallow) → Al (shallow) + Si (deep)", "surface": "Si(001)-2×1: rows of dimers, eight to a cell. It is clean.", "series": [{"series": "surface segregation, as the dopant changes (crystal: Si; face: (001)-2×1; cover: none)", "what_changes": "the dopant", "here": "Al"}, {"series": "surface segregation, as the crystal changes (dopant: Al; face: (001)-2×1; cover: none)", "what_changes": "the crystal", "here": "Si"}, {"series": "surface segregation, as the face changes (dopant: Al; crystal: Si; cover: none)", "what_changes": "the face", "here": "(001)-2×1"}, {"series": "surface segregation, as the cover changes (dopant: Al; crystal: Si; face: (001)-2×1)", "what_changes": "the cover", "here": "none"}, {"series": "surface segregation, as the strain changes (dopant: Al; crystal: Si; face: (001)-2×1; cover: none)", "what_changes": "the strain", "here": "none"}, {"series": "surface segregation, as the top layers change (dopant: Al; crystal: Si; face: (001)-2×1; cover: none)", "what_changes": "the top layers", "here": "the crystal's own"}], "method": {"slab": "The slab has 14 atomic layers, and was built at the bulk's r²SCAN+rVV10 lattice constants. Its lowest two layers are held, as is the underside's ending of H. The top's reconstruction and cover were chosen, and weren't tested against others. The dopant was relaxed from the lattice's sites. No other form, such as an interstitial, was searched for. For this record DFT relaxed all but the 64 held atoms of the slab's 256 (AlSi₂₂₃H₃₂), in a periodic cell of 15.37 by 15.37 Å at 90° (2.36 nm²) that is 32.5 Å high.", "dft": "Plane-wave PAW DFT in our DFT code, with a cutoff of 510 eV (around which the plane waves fade out), the single k-point (0.25, 0.25), Gaussian smearing of 0.02 eV and a dipole correction. Structures were converged on r²SCAN+rVV10's own forces, to 0.03 eV/Å unless a doubt says otherwise, by our optimiser, in which a learned potential only chooses the next point. Each energy is then a single point with a search for lower electronic states, magnetic ones included. The values in HSE06-D3(BJ), rev-vdW-DF2 and RPBE are such single points on r²SCAN+rVV10's structures, and not those methods' own minima or saddles. RPBE has no dispersion term, so can put a state that dispersion binds, as it does a large adsorbed molecule, far too high.", "search": "Each slab was relaxed by DFT from the built lattice, with no search for rebuilt forms, so a lower form may exist. DFT also began from forms that like cases had found.", "warnings": "The optimiser's points go through the program's interface for dynamics, which can warn of a trajectory's energy whenever the search jumps to an unrelated structure. A real change of electronic state at a given structure shows against its single point, and is then listed as a doubt."}, "known_errors": ["This sort of step missed our check against measurements. Against 6 measured segregation enthalpies on Si(001) and Ge(001), r²SCAN+rVV10 was off by 0.29 eV on average (53% of their mean size), and too low in 4. On the same structures the error was 0.30 eV (53%) in HSE06-D3(BJ), 0.26 eV (47%) in rev-vdW-DF2, 0.28 eV (51%) in RPBE. Of 9 differences over 0.3 eV between those cases, r²SCAN+rVV10 had the right sign in 8, and was off by 0.39 eV (72%) on average. The references are all one laboratory's, from growth that may not have reached equilibrium, and no compound was checked.", "On our structures, mostly of non-metals, VASP's single points repeated 133 of r²SCAN+rVV10's barriers to 0.008 eV on average (1% of their mean size), and 159 reaction energies to 0.012 eV (1%). A finer k-mesh moved such values by under 0.01 eV on average (under 1%), and by 0.17 eV at most.", "Segregation energies can depend more on the k-mesh than that average, where the dopant gives a carrier. A dopant can also give its carrier to the surface's own states, and its energy then needn't have levelled off by the deep reference's layer.", "Energies are electronic ones, extrapolated to no smearing, with no zero-point, thermal or entropy terms and no spin–orbit coupling. They hold for this slab and coverage, and the slab's size wasn't varied for this case."], "doubts": ["Some of these results are doubtful; see the notes after them."], "values": [{"quantity": "segregation energy to the top atomic layer", "definition": "The neutral slab's energy with the Al atom there, less that with it in the ninth atomic layer, so it's negative where the shallower site is favoured. There is one Al atom to 236 Å² of the face, so neither state is the dilute bulk's. A state whose carrier was spread out was also relaxed from the structure and moments of one in which it's trapped.", "eV": {"r²SCAN+rVV10": -1.32, "HSE06-D3(BJ)": -1.46, "rev-vdW-DF2": -1.07, "RPBE": -1.07}, "agreement": "The slab's 3 methods with dispersion agree on the sign, and span 0.39 eV, or 30% of r²SCAN+rVV10's value. RPBE, without dispersion, has the same sign as r²SCAN+rVV10."}, {"quantity": "segregation energy to the second atomic layer", "definition": "As for the value before, at this site.", "eV": {"r²SCAN+rVV10": -0.78, "HSE06-D3(BJ)": -0.89, "rev-vdW-DF2": -0.59, "RPBE": -0.61}, "agreement": "The slab's 3 methods with dispersion agree on the sign, and span 0.30 eV, or 38% of r²SCAN+rVV10's value. RPBE, without dispersion, has the same sign as r²SCAN+rVV10."}, {"quantity": "segregation energy to the third atomic layer (between the dimer rows)", "definition": "As for the value before, at this site.", "eV": {"r²SCAN+rVV10": -0.53, "HSE06-D3(BJ)": -0.68, "rev-vdW-DF2": -0.39, "RPBE": -0.39}, "agreement": "The slab's 3 methods with dispersion agree on the sign, and span 0.29 eV, or 55% of r²SCAN+rVV10's value. RPBE, without dispersion, has the same sign as r²SCAN+rVV10."}, {"quantity": "segregation energy to the third atomic layer (under a dimer row)", "definition": "As for the value before, at this site.", "eV": {"r²SCAN+rVV10": -0.9, "HSE06-D3(BJ)": -0.94, "rev-vdW-DF2": -0.68, "RPBE": -0.71}, "agreement": "The slab's 3 methods with dispersion agree on the sign, and span 0.26 eV, or 29% of r²SCAN+rVV10's value. RPBE, without dispersion, has the same sign as r²SCAN+rVV10."}, {"quantity": "segregation energy to the fourth atomic layer (between the dimer rows)", "definition": "As for the value before, at this site.", "eV": {"r²SCAN+rVV10": -0.35, "HSE06-D3(BJ)": -0.49, "rev-vdW-DF2": -0.22, "RPBE": -0.21}, "agreement": "The slab's 3 methods with dispersion agree on the sign, and span 0.27 eV, or 77% of r²SCAN+rVV10's value. RPBE, without dispersion, has the same sign as r²SCAN+rVV10."}, {"quantity": "segregation energy to the fourth atomic layer (under a dimer row)", "definition": "As for the value before, at this site.", "eV": {"r²SCAN+rVV10": -0.49, "HSE06-D3(BJ)": -0.45}}, {"quantity": "segregation energy to the sixth atomic layer", "definition": "As for the value before, at this site.", "eV": {"r²SCAN+rVV10": -0.1, "HSE06-D3(BJ)": -0.22, "rev-vdW-DF2": -0.02, "RPBE": -0.01}, "agreement": "The slab's 3 methods with dispersion agree on the sign, and span 0.20 eV."}], "notes": ["HSE06-D3(BJ)'s values are less sure, since the program warned of the state “Al in the top atomic layer”, the state “Al in the second atomic layer”, the state “Al in the third atomic layer (between the dimer rows)”, the state “Al in the third atomic layer (under a dimer row)”, the state “Al in the fourth atomic layer (between the dimer rows)”, the state “Al in the fourth atomic layer (under a dimer row)”, the state “Al in the sixth atomic layer” and the state “Al in the ninth atomic layer” (dispersion reference change, gap may close)."], "states": {"about": "All of these are r²SCAN+rVV10's, unless a key names another method. An atom's number is its place in the cell, and a bonded neighbour is any atom within about 1.3 times the sum of the covalent radii, which at a saddle can be a mere contact. Bader's charges are left out where their basins were doubtful, and on a slab with covalent bonds between like atoms, where their signs can mislead. Löwdin's are on another scale, and are too positive by the electrons that their orbitals miss, as their mean shows. Atoms' moments are Hirshfeld's. A slab's gap and edges are those of the whole thin slab at its k-points, surface states and underside included, so they aren't the material's own. Those points omit Γ, so they can overstate even the slab's gap, and serve only to compare states. The dipole is the whole cell's, and is positive where its positive end is on top.", "each": [{"state": "Al in the top atomic layer", "formula": "AlSi₂₂₃H₃₂", "forms_relaxed_by_dft": 2, "bonded_neighbours_Å": {"Al11": "Si23 2.41, Si27 2.41, Si12 2.42"}, "loewdin_charges_e": {"Al11": 0.31, "mean of all atoms": 0.04}, "moments_muB": {"cell": 1.0, "Si12": 0.57}, "gap_eV": {"r²SCAN+rVV10": 0.52, "HSE06-D3(BJ)": 0.89}, "band_edges_from_the_vacuum_eV": {"r²SCAN+rVV10": {"highest_filled": -5.15, "lowest_empty": -4.63}, "HSE06-D3(BJ)": {"highest_filled": -5.31, "lowest_empty": -4.41}}, "dipole_e_Å": -0.2, "positions_Å": "Al11 8.70 7.69 24.25; Si12 11.10 7.69 24.54; Si23 7.72 5.70 23.31; Si27 7.72 9.67 23.31"}, {"state": "Al in the second atomic layer", "formula": "AlSi₂₂₃H₃₂", "forms_relaxed_by_dft": 5, "bonded_neighbours_Å": {"Al23": "Si11 2.37, Si7 2.41, Si38 2.45, Si39 2.66"}, "loewdin_charges_e": {"Al23": 0.14, "mean of all atoms": 0.04}, "moments_muB": {"cell": 1.0, "Si12": 0.5}, "gap_eV": {"r²SCAN+rVV10": 0.57, "HSE06-D3(BJ)": 0.92}, "band_edges_from_the_vacuum_eV": {"r²SCAN+rVV10": {"highest_filled": -5.24, "lowest_empty": -4.67}, "HSE06-D3(BJ)": {"highest_filled": -5.4, "lowest_empty": -4.48}}, "dipole_e_Å": -0.24, "positions_Å": "Si7 8.37 3.50 24.94; Si11 8.53 7.49 24.04; Al23 7.59 5.36 23.60; Si38 5.71 5.70 22.07; Si39 9.61 5.96 21.96"}, {"state": "Al in the third atomic layer (between the dimer rows)", "formula": "AlSi₂₂₃H₃₂", "forms_relaxed_by_dft": 2, "bonded_neighbours_Å": {"Al38": "Si22 2.44, Si23 2.44, Si58 2.44, Si54 2.44"}, "loewdin_charges_e": {"Al38": 0.04, "mean of all atoms": 0.04}, "moments_muB": {"cell": 1.0, "Si7": 0.46}, "gap_eV": {"r²SCAN+rVV10": 0.3, "HSE06-D3(BJ)": 0.59}, "band_edges_from_the_vacuum_eV": {"r²SCAN+rVV10": {"highest_filled": -5.17, "lowest_empty": -4.86}, "HSE06-D3(BJ)": {"highest_filled": -5.32, "lowest_empty": -4.73}}, "positions_Å": "Si22 3.67 5.91 23.47; Si23 7.77 5.76 23.41; Al38 5.69 5.78 22.12; Si54 5.73 3.82 20.65; Si58 5.79 7.73 20.65"}, {"state": "Al in the third atomic layer (under a dimer row)", "formula": "AlSi₂₂₃H₃₂", "forms_relaxed_by_dft": 2, "bonded_neighbours_Å": {"Al39": "Si59 2.43, Si55 2.49, Si24 2.57, Si23 2.58, Si12 2.86, Si7 3.00"}, "loewdin_charges_e": {"Al39": 0.15, "mean of all atoms": 0.04}, "moments_muB": {"cell": 1.0, "Si11": 0.38, "Si7": 0.11}, "gap_eV": {"r²SCAN+rVV10": 0.44, "HSE06-D3(BJ)": 0.73}, "band_edges_from_the_vacuum_eV": {"r²SCAN+rVV10": {"highest_filled": -5.1, "lowest_empty": -4.66}, "HSE06-D3(BJ)": {"highest_filled": -5.2, "lowest_empty": -4.47}}, "dipole_e_Å": -0.19, "positions_Å": "Si7 8.63 3.86 24.08; Si12 10.77 7.55 24.05; Si23 7.50 5.75 23.58; Si24 11.66 5.54 23.55; Al39 9.58 5.86 22.06; Si55 9.66 3.90 20.53; Si59 9.55 7.70 20.46"}, {"state": "Al in the fourth atomic layer (between the dimer rows)", "formula": "AlSi₂₂₃H₃₂", "forms_relaxed_by_dft": 2, "bonded_neighbours_Å": {"Al58": "Si75 2.43, Si42 2.44, Si38 2.45, Si74 2.45"}, "loewdin_charges_e": {"Al58": 0.05, "mean of all atoms": 0.04}, "moments_muB": {"cell": 1.0, "Si12": 0.46}, "gap_eV": {"r²SCAN+rVV10": 0.27, "HSE06-D3(BJ)": 0.55}, "band_edges_from_the_vacuum_eV": {"r²SCAN+rVV10": {"highest_filled": -5.13, "lowest_empty": -4.86}, "HSE06-D3(BJ)": {"highest_filled": -5.28, "lowest_empty": -4.73}}, "dipole_e_Å": -0.05, "positions_Å": "Si38 5.74 5.70 22.14; Si42 5.74 9.67 22.14; Al58 5.80 7.69 20.72; Si74 3.90 7.69 19.18; Si75 7.68 7.69 19.17"}, {"state": "Al in the fourth atomic layer (under a dimer row)", "formula": "AlSi₂₂₃H₃₂", "forms_relaxed_by_dft": 4, "bonded_neighbours_Å": {"Al59": "Si76 2.47, Si12 2.49, Si75 2.50, Si43 2.92, Si39 2.92"}, "loewdin_charges_e": {"Al59": 0.11, "mean of all atoms": 0.04}, "moments_muB": {"cell": 1.0, "Si4": 0.54}, "gap_eV": {"r²SCAN+rVV10": 0.39, "HSE06-D3(BJ)": 0.7}, "band_edges_from_the_vacuum_eV": {"r²SCAN+rVV10": {"highest_filled": -5.03, "lowest_empty": -4.64}, "HSE06-D3(BJ)": {"highest_filled": -5.13, "lowest_empty": -4.43}}, "dipole_e_Å": -0.2, "positions_Å": "Si12 10.22 7.69 23.34; Si39 9.55 5.08 22.23; Si43 9.55 10.29 22.23; Al59 9.66 7.69 20.91; Si75 7.67 7.69 19.41; Si76 11.54 7.69 19.31"}, {"state": "Al in the sixth atomic layer", "formula": "AlSi₂₂₃H₃₂", "forms_relaxed_by_dft": 2, "bonded_neighbours_Å": {"Al87": "Si102 2.41, Si71 2.42, Si103 2.42, Si75 2.43"}, "loewdin_charges_e": {"Al87": 0.04, "mean of all atoms": 0.04}, "moments_muB": {"cell": 1.0, "Si16": 0.42}, "gap_eV": {"r²SCAN+rVV10": 0.21, "HSE06-D3(BJ)": 0.45}, "band_edges_from_the_vacuum_eV": {"r²SCAN+rVV10": {"highest_filled": -5.07, "lowest_empty": -4.86}, "HSE06-D3(BJ)": {"highest_filled": -5.2, "lowest_empty": -4.75}}, "dipole_e_Å": 0.05, "positions_Å": "Si71 7.65 3.79 19.27; Si75 7.58 7.75 19.25; Al87 7.67 5.76 17.86; Si102 5.73 5.77 16.42; Si103 9.66 5.77 16.49"}, {"state": "Al in the ninth atomic layer", "formula": "AlSi₂₂₃H₃₂", "forms_relaxed_by_dft": 3, "bonded_neighbours_Å": {"Al139": "Si123 2.41, Si122 2.41, Si151 2.42, Si155 2.42"}, "loewdin_charges_e": {"Al139": 0.04, "mean of all atoms": 0.04}, "gap_eV": {"r²SCAN+rVV10": 0.0, "HSE06-D3(BJ)": 0.1}, "dipole_e_Å": -0.11, "positions_Å": "Si122 5.71 7.69 15.13; Si123 9.66 7.69 15.20; Al139 7.70 7.69 13.78; Si151 7.70 5.72 12.37; Si155 7.69 9.65 12.37"}]}, "notes_on_the_results": {"doubts": ["In the deep reference the dopant's carrier is spread out, while with the dopant in some shallower sites it's trapped on one other atom. Those values include that trapping, which a hybrid tends to favour.", "The slab is bonded otherwise in the state “Al in the third atomic layer (under a dimer row)” than in “Al in the ninth atomic layer” (Si12–Al39 formed), so the energy between them includes that rebuilding.", "The slab is bonded otherwise in the state “Al in the fourth atomic layer (under a dimer row)” than in “Al in the ninth atomic layer” (Si7–Si39, Si12–Al59 and Si15–Si43 formed), so the energy between them includes that rebuilding."]}, "run_times": ["r²SCAN+rVV10 relaxation in our DFT code, with the learned potential PET-MAD choosing the steps, 2 runs (256 atoms): 974 to 1,525 s each on 16 vCPUs (AMD EPYC).", "r²SCAN+rVV10 single point in our DFT code, with a search for lower electronic states, 22 runs (256 atoms): 245 to 1,726 s each on 16 vCPUs (AMD EPYC, AMD EPYC 9755, Intel Xeon).", "a run of our DFT code that needed more memory, 20 runs (256 atoms): 509 to 3,666 s each on 16 vCPUs (AMD EPYC, AMD EPYC 9755, Intel Xeon, Intel Xeon 6975P-C).", "r²SCAN+rVV10 relaxation in our DFT code, with the learned potential PET-MAD choosing the steps, 20 runs (256 atoms): 502 to 6,564 s each on 32 vCPUs (AMD EPYC, AMD EPYC 9755, Intel Xeon).", "rev-vdW-DF2 single point in our DFT code, with a search for lower electronic states, 8 runs (256 atoms): 187 to 582 s each on 16 vCPUs (AMD EPYC, AMD EPYC 9755, Intel Xeon).", "RPBE single point in our DFT code, with a search for lower electronic states, 8 runs (256 atoms): 160 to 434 s each on 16 vCPUs (AMD EPYC, AMD EPYC 9755, Intel Xeon).", "HSE06-D3(BJ) single point in our DFT code, with a search for lower electronic states, 7 runs (256 atoms): 655 to 2,189 s each on 32 vCPUs (AMD EPYC, AMD EPYC 9755, Intel Xeon).", "HSE06-D3(BJ) single point in our DFT code, with a search for lower electronic states (256 atoms): 33 s on one H100."]}